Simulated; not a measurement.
{"formula": "LaNiCuSi2", "space_group": "I-4m2", "property": "relaxed structure and formation energy", "method": {"name": "r²SCAN", "program": "dft", "known_error": "On alloys and other crystals with few anions or none in our tests, it missed measured formation enthalpies by 0.05 eV per atom and volumes by 1.5% on average. Its competing phases and elements may have used any of our builds. Put on one zero, their energies agreed within 0.13 meV per atom in nine of ten, but about one magnetic run in fifty ended in another state."}, "notes": ["A learned potential took the relaxation's first steps, and DFT finished it. No distortion of lower symmetry was looked for, except any that an order of spins or orbitals brings, so the crystal may be unstable against one.", "The hull is built from a list of measured and predicted phases of these elements, in the same method. Most of those were relaxed by a learned potential and then loosely by DFT, which in a few left the potential's cell as it was.", "In our tests the cohesive energies of 22 transition metals missed by 0.4 eV per atom on average, and a compound carries its elements' errors in proportion.", "The states at the Fermi level are averaged over about 0.1 eV.", "The formation energy is relative to double hcp La, ferromagnetic fcc Ni, fcc Cu and diamond Si.", "The relaxed crystal is itself among the listed phases, one from the Materials Project."], "structure": {"cell": {"a": 4.137, "c": 9.704}, "sites": [["La", "2a", 0, 0, 0], ["Ni", "2c", 0, 0.5, 0.25], ["Cu", "2d", 0, 0.5, 0.75], ["Si", "4e", 0, 0, 0.371]], "relaxed_in": "r²SCAN", "before_relaxation": {"source": "a calculated one from the Materials Project", "space_group": "I-4m2", "cell": {"a": 4.134, "c": 9.785}, "sites": [["La", "2a", 0, 0, 0], ["Ni", "2c", 0, 0.5, 0.25], ["Cu", "2d", 0, 0.5, 0.75], ["Si", "4e", 0, 0, 0.3737]]}}, "values": {"formation_energy_eV_per_atom": -0.687, "energy_above_hull_meV_per_atom": 15, "cohesive_energy_eV_per_atom": 5.05, "band_gap_eV": 0.0, "states_at_fermi_level_per_eV_per_atom": 0.42, "unenhanced_sommerfeld_coefficient_mJ_per_K2_per_mol_of_atoms": 0.98, "density_g_per_cm3": 6.35, "volume_Å3_per_atom": 16.61, "magnetic_order": "none", "dimensions_of_bonding": 3, "is_polar": false, "nearest_neighbours_Å": {"Cu–Si": 2.38, "Ni–Si": 2.38, "La–Si": 3.18}, "neighbours": {"La": "8 Si at 3.18 Å, 4 Ni at 3.19 Å and 4 Cu at 3.19 Å [2 more Si at 3.60 Å]", "Ni": "4 Si at 2.38 Å, 4 Cu at 2.93 Å and 4 La at 3.19 Å", "Cu": "4 Si at 2.38 Å, 4 Ni at 2.93 Å and 4 La at 3.19 Å", "Si": "2 Ni at 2.38 Å, 2 Cu at 2.38 Å, 1 Si at 2.50 Å and 4 La at 3.18 Å [1 more La at 3.60 Å]"}, "lowest_mixture_of_other_formulas": [{"formula": "LaCu2Si2", "space_group": "I4/mmm", "share_of_atoms": 0.5, "formation_energy_eV_per_atom": -0.615, "structure_is_from": "the Materials Project"}, {"formula": "LaNi2Si2", "space_group": "I4/mmm", "share_of_atoms": 0.5, "formation_energy_eV_per_atom": -0.778, "structure_is_from": "the Materials Project"}], "energy_above_that_mixture_meV_per_atom": 9}, "notes_on_the_results": {"notes": ["The crystal lies 15 meV per atom above another structure of this formula, one built by analogy with a form of LaNiCuSn₂, in space group P4/nmm. That structure has a formation energy of −0.702 eV per atom and 16.5 Å³ per atom, and is listed with 10 atoms in its primitive cell. On its own mesh of k-points, that structure's gap is zero in r²SCAN.", "No lower state came from starting with parallel or opposed spins."]}, "run_times": {"relaxation_and_ground_state": ["The learned potential PET-OMat, first guess at the structure, which DFT may not use (5 atoms): 12 s on 4 vCPUs (AMD EPYC).", "r²SCAN single point, 12 runs: from 3 s (5 atoms, 432 k-points, light settings) to 51 s (10 atoms, 256 k-points, spin-polarised, light settings) on 4 vCPUs, summing to 2.9 min.", "r²SCAN relaxation, 2 runs (5 atoms): 23 s (1,125 k-points, 4 steps) and 32 s (512 k-points, 5 steps) on 4 vCPUs.", "r²SCAN single point with band energies (5 atoms, 512 k-points, bands at 284 k-points): 17 s on 4 vCPUs (Intel Xeon 6975P-C).", "Together these used 17 vCPU-minutes."]}}